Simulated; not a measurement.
{"material": "amorphous HfMgO₃ on monolayer WSe₂", "family": "amorphous insulators on monolayer channels", "design": {"channel": "WSe2", "host": "Hf", "guest": "Mg", "share": 0.5, "nitrogen": 0}, "what": "one periodic stack of amorphous HfMgO₃ and monolayer WSe₂, with two interfaces", "formula": "Hf26Mg26W12H8O82Se24", "method": "A stack is periodic, with one perfect trigonal prismatic sheet of 12 formula units between the two faces of a film of the insulator. The film was melted and quenched alone by the learned potential PET-MAD, with every mass set to 25 u, and four hydrogens on each face, which extra anions balance (two H₂O in an oxide). Restraints kept it within 21 Å, the anions apart, and each hydrogen on an anion near its face. That potential, with D3's dispersion, laid the sheet on the film and set the stack's height. Then r²SCAN+rVV10 relaxed its atoms for up to about eight steps at Γ, and r²SCAN at one other k-point lined up the sheet and the film's middle by the potentials at their atoms. The insulator's edges are medians over 6 cells of the glass alone, which PET-MAD quenched and r²SCAN relaxed. They are from PBE0 with 1/ε∞ of exact exchange, in one snapshot of PET-MAD's zero-point and 300 K vibrations. The sheet is cut from the 2H crystal, as r²SCAN+rVV10 relaxes that. Its edges are the free sheet's in HSE06, each moved as spin–orbit coupling moves r²SCAN's. The code is our DFT code, but for the crystal, the spin–orbit shifts and the glass's ε∞, which are VASP's.", "check_against_measurements": {"summary": "This method failed its check, against 20 barriers for holes by photoemission on MoS₂ and WS₂ of one or more layers. A change of insulator was 1.31 eV off (root mean square), where 0.5 was allowed and predicting no change gives 1.28. The values were 1.0 eV off, and the worst, one each of TiO₂ and ZnO, 2.5 eV. Three changes of channel on silica were 0.95 eV off, against 0.57. Six conduction edges by internal photoemission were from 0.4 eV too low to 1.4 eV too high. These figures are from before hydrogen was tethered to the anions in the melt. The channel's gap, which the barrier for electrons subtracts, is unchecked, as are the density, the permittivity and the bonds.", "properties": {}}, "caveats": ["The barriers rest on the dipoles of the film's faces, which the potential and the assumed amount of hydrogen set, and the standard errors leave that out. The potential feels no long-range field, and nothing keeps a film unpolarised. So a stack's barriers are for the film's middle, between faces whose own can differ by 2 eV. An insulator that is grown on a sheet may meet it quite differently, and its screening of the sheet's gap isn't included.", "A stack has a gap if r²SCAN gives it over 0.3 eV at its one k-point. The others are averaged in, and the mean is unsound if they are the majority.", "By our own rule, a cell is partly crystallised if its cations' strongest Bragg peak is over half a perfect crystal's. Glassy ones have 0.15 to 0.4 of it, and some lie between.", "The hybrid's gaps of these glasses can miss those of real films by about 2 eV either way. Silica's is 9.9 eV against a measured 8.9 (Afanas'ev and Stesmans, 2000).", "The quick quench leaves defects in some films, such as molecules of water, or silicon with under four anions."], "this_stack": {"electron_barrier_ev": 2.465, "hole_barrier_ev": 1.939, "r2scan_gap_at_one_k_point_ev": 2.218}, "mean_of_all_stacks": {"electron_barrier_ev": 2.157, "hole_barrier_ev": 2.246, "percent_with_a_gap": 100.0}, "partly_crystallised": false, "strongest_bragg_peak_of_the_cations": 0.263, "closest_pair_across_without_hydrogen": {"atoms": "Se–O", "angstrom": 2.89}, "hydrogens_on_no_anion": 0, "oxygens_with_two_or_more_hydrogens": 0, "quench_ps": 14.4, "structure_from_learned_potential": {"lattice_angstrom": [[11.424, 0.0, 0.0], [-5.712, 9.894, 0.0], [0.0, 0.0, 24.206]], "sites_fractional": [["W", 0.1832, 0.6612, 0.062], ["Se", 0.8499, 0.3275, 0.9926], ["Se", 0.8495, 0.3274, 0.1305], ["W", 0.3511, 0.994, 0.0625], ["Se", 0.0167, 0.6604, 0.9931], ["Se", 0.0155, 0.66, 0.1308], ["W", 0.1835, 0.1612, 0.062], ["Se", 0.8522, 0.8278, 0.9935], ["Se", 0.8507, 0.8304, 0.129], ["W", 0.3501, 0.4937, 0.0615], ["Se", 0.0175, 0.162, 0.9927], ["Se", 0.0159, 0.1608, 0.1303], ["W", 0.5178, 0.8289, 0.0615], ["Se", 0.1833, 0.4947, 0.9933], ["Se", 0.1834, 0.494, 0.1301], ["W", 0.516, 0.3263, 0.0611], ["Se", 0.1838, 0.9926, 0.9942], ["Se", 0.1832, 0.9944, 0.1309], ["W", 0.6852, 0.6609, 0.0609], ["Se", 0.3497, 0.3273, 0.9928], ["Se", 0.3505, 0.3278, 0.1304], ["W", 0.8502, 0.9959, 0.0608], ["Se", 0.5171, 0.6609, 0.9928], ["Se", 0.52, 0.6616, 0.1285], ["W", 0.6832, 0.1609, 0.0614], ["Se", 0.3507, 0.8278, 0.9939], ["Se", 0.3506, 0.8266, 0.1309], ["W", 0.8496, 0.4935, 0.0615], ["Se", 0.5156, 0.1592, 0.9928], ["Se", 0.5174, 0.1615, 0.1307], ["W", 0.017, 0.8268, 0.0623], ["Se", 0.6834, 0.4931, 0.9921], ["Se", 0.6823, 0.4931, 0.1293], ["W", 0.0157, 0.3274, 0.0617], ["Se", 0.683, 0.9942, 0.9919], ["Se", 0.6841, 0.995, 0.1303], ["O", 0.2969, 0.9157, 0.547], ["Hf", 0.0805, 0.8269, 0.7472], ["Mg", 0.5793, 0.6189, 0.2555], ["O", 0.2525, 0.2587, 0.7483], ["Mg", 0.8968, 0.1103, 0.3003], ["Hf", 0.4358, 0.9263, 0.394], ["Hf", 0.6978, 0.249, 0.5334], ["Mg", 0.0275, 0.9438, 0.8554], ["Hf", 0.6643, 0.8565, 0.3538], ["Hf", 0.6625, 0.1927, 0.6637], ["O", 0.4316, 0.4564, 0.6817], ["O", 0.3987, 0.2865, 0.5988], ["O", 0.4112, 0.6183, 0.2474], ["O", 0.0953, 0.2412, 0.4321], ["O", 0.3777, 0.6071, 0.7585], ["O", 0.0925, 0.176, 0.3076], ["O", 0.5401, 0.2835, 0.6926], ["O", 0.0227, 0.8498, 0.5713], ["Mg", 0.3623, 0.8392, 0.7098], ["O", 0.2875, 0.1913, 0.3757], ["O", 0.4564, 0.8882, 0.4722], ["O", 0.7037, 0.2374, 0.7515], ["O", 0.9709, 0.7522, 0.8236], ["O", 0.9996, 0.6865, 0.6784], ["Hf", 0.337, 0.698, 0.8242], ["O", 0.1216, 0.5492, 0.2707], ["O", 0.5167, 0.7721, 0.8581], ["O", 0.8276, 0.6379, 0.4002], ["O", 0.8701, 0.2303, 0.5685], ["Mg", 0.9715, 0.2807, 0.6424], ["O", 0.5025, 0.4184, 0.2878], ["O", 0.5663, 0.4333, 0.4111], ["O", 0.6031, 0.0779, 0.5876], ["Mg", 0.3578, 0.1198, 0.5519], ["Hf", 0.0715, 0.083, 0.3803], ["Hf", 0.2271, 0.4603, 0.4244], ["Hf", 0.0356, 0.7783, 0.3939], ["O", 0.1378, 0.0018, 0.7863], ["O", 0.6597, 0.7426, 0.6705], ["O", 0.2107, 0.7395, 0.8774], ["Mg", 0.3399, 0.2321, 0.6795], ["O", 0.4884, 0.2176, 0.8055], ["Mg", 0.6593, 0.9394, 0.4718], ["O", 0.2375, 0.8635, 0.4133], ["Hf", 0.2317, 0.7532, 0.4907], ["Mg", 0.2977, 0.1804, 0.8104], ["O", 0.8005, 0.4603, 0.5097], ["O", 0.8012, 0.4985, 0.2794], ["O", 0.9639, 0.9009, 0.697], ["Mg", 0.7849, 0.9257, 0.7071], ["Mg", 0.3112, 0.6304, 0.3109], ["O", 0.8579, 0.362, 0.6697], ["O", 0.7651, 0.6104, 0.6029], ["Hf", 0.441, 0.2384, 0.4283], ["O", 0.7559, 0.9214, 0.2784], ["Mg", 0.8344, 0.7113, 0.6701], ["O", 0.0551, 0.4368, 0.4651], ["O", 0.6636, 0.3289, 0.6009], ["Mg", 0.0632, 0.106, 0.7455], ["O", 0.087, 0.6559, 0.5721], ["Mg", 0.7769, 0.6943, 0.8276], ["O", 0.0705, 0.1848, 0.6672], ["O", 0.8604, 0.2551, 0.317], ["Mg", 0.4535, 0.8753, 0.5704], ["Hf", 0.5817, 0.4427, 0.6289], ["O", 0.1313, 0.4756, 0.6664], ["O", 0.3851, 0.4962, 0.4701], ["O", 0.6054, 0.8475, 0.5477], ["Hf", 0.1834, 0.8413, 0.6197], ["O", 0.4605, 0.8103, 0.337], ["O", 0.2277, 0.0471, 0.6237], ["Mg", 0.8595, 0.8258, 0.286], ["O", 0.6473, 0.0038, 0.3955], ["O", 0.3217, 0.6778, 0.5368], ["Hf", 0.9062, 0.4702, 0.441], ["O", 0.0364, 0.9315, 0.4423], ["Hf", 0.0447, 0.0313, 0.6219], ["O", 0.1426, 0.6763, 0.7641], ["Mg", 0.2889, 0.3141, 0.3169], ["O", 0.6687, 0.6764, 0.3307], ["Hf", 0.9315, 0.9292, 0.5103], ["O", 0.147, 0.5104, 0.8463], ["Mg", 0.4566, 0.6961, 0.4834], ["O", 0.3192, 0.7767, 0.6348], ["O", 0.3948, 0.8764, 0.7909], ["O", 0.6974, 0.7846, 0.7745], ["O", 0.8483, 0.0406, 0.491], ["O", 0.5187, 0.5375, 0.5689], ["O", 0.5056, 0.1264, 0.3838], ["O", 0.8329, 0.865, 0.8735], ["O", 0.3258, 0.2304, 0.4933], ["O", 0.5241, 0.188, 0.4964], ["O", 0.7747, 0.3887, 0.3754], ["O", 0.2397, 0.909, 0.7006], ["O", 0.6825, 0.0695, 0.8268], ["O", 0.8068, 0.2562, 0.4614], ["O", 0.8791, 0.0418, 0.7766], ["Hf", 0.9082, 0.6457, 0.5479], ["O", 0.0231, 0.8824, 0.3318], ["Mg", 0.8425, 0.1881, 0.7645], ["O", 0.8471, 0.9215, 0.5952], ["Hf", 0.5549, 0.6089, 0.7334], ["O", 0.7849, 0.0959, 0.6726], ["Hf", 0.7103, 0.9087, 0.8345], ["Hf", 0.6921, 0.5092, 0.3447], ["Mg", 0.2393, 0.4173, 0.7176], ["O", 0.0241, 0.675, 0.4717], ["O", 0.8658, 0.4936, 0.7787], ["O", 0.2854, 0.6569, 0.4279], ["Hf", 0.6603, 0.3952, 0.7622], ["O", 0.0672, 0.1167, 0.5455], ["Hf", 0.994, 0.2445, 0.5047], ["Hf", 0.0001, 0.5143, 0.713], ["Hf", 0.9307, 0.4505, 0.3088], ["Hf", 0.3404, 0.3814, 0.5412], ["O", 0.026, 0.3574, 0.7606], ["O", 0.6921, 0.5391, 0.7036], ["Mg", 0.6719, 0.6289, 0.4472], ["Hf", 0.535, 0.0757, 0.7851], ["O", 0.1665, 0.3817, 0.5542], ["O", 0.8703, 0.9958, 0.3711], ["O", 0.2782, 0.4654, 0.3473], ["Mg", 0.2063, 0.5778, 0.5977], ["Mg", 0.7467, 0.0218, 0.5902], ["O", 0.0246, 0.585, 0.3697], ["Mg", 0.6671, 0.7316, 0.584], ["O", 0.7657, 0.6845, 0.2299], ["O", 0.5213, 0.0224, 0.7052], ["O", 0.6192, 0.765, 0.4331], ["O", 0.1817, 0.1241, 0.8772], ["Mg", 0.7183, 0.1945, 0.3832], ["O", 0.6137, 0.5256, 0.802], ["O", 0.7995, 0.7271, 0.5073], ["Mg", 0.035, 0.6176, 0.8342], ["H", 0.5145, 0.3625, 0.261], ["H", 0.1376, 0.5274, 0.2339], ["H", 0.7901, 0.6146, 0.2318], ["H", 0.4138, 0.6744, 0.2173], ["H", 0.0644, 0.3955, 0.7973], ["H", 0.2429, 0.8323, 0.8869], ["H", 0.1996, 0.1712, 0.9117], ["H", 0.145, 0.4788, 0.8835]]}, "structure_after_r2scan": {"lattice_angstrom": [[11.424, 0.0, 0.0], [-5.712, 9.894, 0.0], [0.0, 0.0, 24.206]], "sites_fractional": [["W", 0.2177, 0.6615, 0.0582], ["Se", 0.8849, 0.3285, 0.9891], ["Se", 0.8837, 0.3274, 0.1276], ["W", 0.3848, 0.9948, 0.0582], ["Se", 0.0499, 0.6603, 0.9897], ["Se", 0.0509, 0.6613, 0.1276], ["W", 0.2185, 0.1616, 0.0581], ["Se", 0.8879, 0.8289, 0.9886], ["Se", 0.886, 0.8299, 0.1265], ["W", 0.3852, 0.495, 0.0579], ["Se", 0.0507, 0.1629, 0.9903], ["Se", 0.0504, 0.1608, 0.127], ["W", 0.5511, 0.828, 0.0574], ["Se", 0.2182, 0.4952, 0.9893], ["Se", 0.2186, 0.4952, 0.1273], ["W", 0.5514, 0.3281, 0.0574], ["Se", 0.2186, 0.9951, 0.989], ["Se", 0.2187, 0.9956, 0.1274], ["W", 0.7209, 0.6626, 0.0574], ["Se", 0.3843, 0.328, 0.9887], ["Se", 0.3854, 0.3286, 0.127], ["W", 0.8839, 0.994, 0.0573], ["Se", 0.5527, 0.6612, 0.9887], ["Se", 0.5543, 0.662, 0.1256], ["W", 0.7178, 0.1611, 0.0577], ["Se", 0.3838, 0.8281, 0.989], ["Se", 0.385, 0.828, 0.1271], ["W", 0.8839, 0.494, 0.0585], ["Se", 0.551, 0.1608, 0.9886], ["Se", 0.552, 0.1621, 0.1268], ["W", 0.0525, 0.8289, 0.0583], ["Se", 0.719, 0.4948, 0.9884], ["Se", 0.7173, 0.4947, 0.1266], ["W", 0.0511, 0.3293, 0.0586], ["Se", 0.7169, 0.9942, 0.9881], ["Se", 0.7177, 0.9942, 0.1266], ["O", 0.2915, 0.9151, 0.5483], ["Hf", 0.0722, 0.8338, 0.7472], ["Mg", 0.5759, 0.6188, 0.257], ["O", 0.2575, 0.2701, 0.748], ["Mg", 0.8896, 0.109, 0.3017], ["Hf", 0.4286, 0.9224, 0.3952], ["Hf", 0.6926, 0.249, 0.5355], ["Mg", 0.9823, 0.97, 0.8398], ["Hf", 0.6584, 0.8556, 0.3546], ["Hf", 0.6555, 0.1934, 0.6664], ["O", 0.4253, 0.463, 0.6793], ["O", 0.3926, 0.2863, 0.5996], ["O", 0.4142, 0.6291, 0.2445], ["O", 0.0891, 0.2427, 0.4326], ["O", 0.3622, 0.6041, 0.7589], ["O", 0.0854, 0.1727, 0.3081], ["O", 0.5337, 0.2838, 0.6945], ["O", 0.0194, 0.8506, 0.5724], ["Mg", 0.3606, 0.8383, 0.7108], ["O", 0.281, 0.1901, 0.377], ["O", 0.4504, 0.887, 0.4733], ["O", 0.6969, 0.2356, 0.7554], ["O", 0.9484, 0.7587, 0.8183], ["O", 0.9931, 0.6851, 0.6793], ["Hf", 0.3011, 0.6848, 0.8231], ["O", 0.1142, 0.549, 0.2713], ["O", 0.4647, 0.7385, 0.87], ["O", 0.821, 0.6339, 0.4027], ["O", 0.864, 0.2266, 0.5708], ["Mg", 0.963, 0.2788, 0.6456], ["O", 0.4953, 0.4191, 0.2885], ["O", 0.5591, 0.4291, 0.4126], ["O", 0.5984, 0.0777, 0.5908], ["Mg", 0.3523, 0.1187, 0.5534], ["Hf", 0.065, 0.083, 0.3817], ["Hf", 0.22, 0.4616, 0.4243], ["Hf", 0.0294, 0.7775, 0.3951], ["O", 0.1377, 0.0099, 0.7836], ["O", 0.6592, 0.7461, 0.6734], ["O", 0.1884, 0.7495, 0.8749], ["Mg", 0.3352, 0.2302, 0.6797], ["O", 0.48, 0.2176, 0.8082], ["Mg", 0.6549, 0.9388, 0.4729], ["O", 0.2306, 0.8616, 0.4144], ["Hf", 0.2252, 0.7521, 0.492], ["Mg", 0.29, 0.186, 0.8119], ["O", 0.7955, 0.4594, 0.5123], ["O", 0.7954, 0.5006, 0.2808], ["O", 0.9582, 0.8992, 0.6968], ["Mg", 0.7819, 0.9257, 0.7155], ["Mg", 0.3067, 0.6298, 0.309], ["O", 0.8489, 0.3613, 0.6718], ["O", 0.7596, 0.6106, 0.6039], ["Hf", 0.4336, 0.2349, 0.4296], ["O", 0.7486, 0.921, 0.2788], ["Mg", 0.8273, 0.7093, 0.6714], ["O", 0.0492, 0.4379, 0.4667], ["O", 0.6559, 0.3278, 0.6028], ["Mg", 0.0707, 0.1232, 0.7437], ["O", 0.0813, 0.6549, 0.5734], ["Mg", 0.7577, 0.6966, 0.8286], ["O", 0.0679, 0.1868, 0.6665], ["O", 0.8533, 0.2543, 0.318], ["Mg", 0.4484, 0.8753, 0.5707], ["Hf", 0.5761, 0.444, 0.6288], ["O", 0.122, 0.4754, 0.6675], ["O", 0.3759, 0.4932, 0.47], ["O", 0.6013, 0.8486, 0.549], ["Hf", 0.1785, 0.8387, 0.6214], ["O", 0.4546, 0.8082, 0.3373], ["O", 0.2227, 0.0461, 0.6262], ["Mg", 0.8532, 0.8252, 0.2863], ["O", 0.6407, 0.0018, 0.3965], ["O", 0.3158, 0.6771, 0.5375], ["Hf", 0.8993, 0.4697, 0.4426], ["O", 0.0317, 0.9319, 0.4426], ["Hf", 0.0394, 0.03, 0.6225], ["O", 0.1339, 0.6727, 0.7671], ["Mg", 0.2812, 0.3119, 0.3182], ["O", 0.6678, 0.6772, 0.3311], ["Hf", 0.9281, 0.9308, 0.5109], ["O", 0.1143, 0.5078, 0.8504], ["Mg", 0.4494, 0.694, 0.4837], ["O", 0.3153, 0.7753, 0.6355], ["O", 0.3973, 0.8725, 0.793], ["O", 0.6627, 0.7892, 0.7787], ["O", 0.8457, 0.0407, 0.4899], ["O", 0.5162, 0.5372, 0.567], ["O", 0.4973, 0.1227, 0.3854], ["O", 0.793, 0.8544, 0.8767], ["O", 0.319, 0.2277, 0.4942], ["O", 0.5194, 0.1869, 0.4985], ["O", 0.7684, 0.3873, 0.3765], ["O", 0.2342, 0.9034, 0.7022], ["O", 0.6703, 0.0567, 0.8282], ["O", 0.8006, 0.2561, 0.4631], ["O", 0.8973, 0.0436, 0.7812], ["Hf", 0.9036, 0.647, 0.5491], ["O", 0.0159, 0.8778, 0.3322], ["Mg", 0.8335, 0.1749, 0.7689], ["O", 0.8433, 0.9221, 0.595], ["Hf", 0.5439, 0.609, 0.7331], ["O", 0.7801, 0.0945, 0.6789], ["Hf", 0.6479, 0.8768, 0.8458], ["Hf", 0.6858, 0.5076, 0.3468], ["Mg", 0.2366, 0.4223, 0.7163], ["O", 0.0173, 0.675, 0.4732], ["O", 0.8552, 0.4942, 0.7799], ["O", 0.2809, 0.6579, 0.4287], ["Hf", 0.6503, 0.3948, 0.764], ["O", 0.0635, 0.1175, 0.5462], ["Hf", 0.9879, 0.2441, 0.5061], ["Hf", 0.9917, 0.5137, 0.7142], ["Hf", 0.9229, 0.4498, 0.3103], ["Hf", 0.3347, 0.3802, 0.5414], ["O", 0.0142, 0.3517, 0.7612], ["O", 0.6822, 0.5384, 0.7047], ["Mg", 0.6657, 0.6269, 0.4498], ["Hf", 0.5268, 0.0758, 0.7866], ["O", 0.1622, 0.3822, 0.5549], ["O", 0.8641, 0.9946, 0.3718], ["O", 0.2721, 0.4657, 0.3471], ["Mg", 0.1994, 0.575, 0.5981], ["Mg", 0.7396, 0.0188, 0.5951], ["O", 0.0183, 0.583, 0.3713], ["Mg", 0.6649, 0.733, 0.5843], ["O", 0.76, 0.6878, 0.2274], ["O", 0.5126, 0.0244, 0.7071], ["O", 0.6131, 0.763, 0.4339], ["O", 0.1487, 0.1342, 0.8706], ["Mg", 0.7109, 0.1929, 0.3849], ["O", 0.6016, 0.5275, 0.8019], ["O", 0.7958, 0.7289, 0.5084], ["Mg", 0.0101, 0.6208, 0.8336], ["H", 0.5066, 0.3619, 0.2621], ["H", 0.1274, 0.5286, 0.2339], ["H", 0.7852, 0.6187, 0.2319], ["H", 0.4324, 0.7035, 0.2205], ["H", 0.0471, 0.3893, 0.7982], ["H", 0.2179, 0.844, 0.8787], ["H", 0.1493, 0.186, 0.9017], ["H", 0.115, 0.4728, 0.8865]]}, "definitions": "The barrier for holes is the channel's valence edge less the insulator's, and that for electrons is the insulator's conduction edge less the channel's. By our own rule, the glass's valence edge passes over one filled level for every 20 anions, which in oxides usually puts it 0.2 to 0.7 eV under the highest, and with nitrogen can put it further. Its conduction edge passes over up to as many empty levels that are spread over fewer than ten atoms.", "run_times": ["r²SCAN and HSE06 on the channel in our DFT code, 2 runs (3 to 12 atoms): 24 to 45 s each on 16 vCPUs (AMD EPYC, Intel Xeon).", "melt, quench and vibrations of the glass with PET-MAD, 6 runs (110 atoms): 1,648 to 2,528 s each on 4 vCPUs (AMD EPYC).", "r²SCAN relaxation of the glass in our DFT code, 6 runs (110 atoms): 123 to 495 s each on 16 vCPUs (AMD EPYC, Intel Xeon).", "levels of the glass in our DFT code, once with HSE06 and twice with dielectric-dependent PBE0, 6 runs (110 atoms): 381 to 506 s each on 16 vCPUs (AMD EPYC).", "melt and quench of the film with PET-MAD, 16 runs (142 atoms): 811 to 3,202 s each on 4 vCPUs (AMD EPYC, Intel Xeon).", "relaxation of the sheet on the film with PET-MAD and D3, 16 runs (178 atoms): 383 to 1,352 s each on 4 vCPUs (AMD EPYC).", "r²SCAN+rVV10 relaxation of the stack in our DFT code, 16 runs (178 atoms): 99 to 812 s each on 16 vCPUs (AMD EPYC, Intel Xeon)."]}